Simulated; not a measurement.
{"formula": "Li2CdSnS4", "space_group": "Pmn2_1", "property": "point defect", "of": {"defect": "N on S's site", "site": ["S", "2a", 0, 0.6847, 0.63]}, "method": {"name": "DD-RSH-CAM supercell at one k-point, with the atoms held where r²SCAN left them after a search in PBEsol, and corrected for its size", "program": "VASP 6.6.1, with our DFT code for the band gap and the permittivities, and pydefect 0.10.1 for the correction", "known_error": "Four deep acceptors' levels were 0.4 to 1.2 eV deeper than measured."}, "notes": ["Only the nearest neighbours are listed, so longer bonds may be left out.", "The remaining notes are on the crystal's structure and ground state.", "The gap in r²SCAN is typically 20 to 30% too narrow, by our tests."], "caution": "Some of these results are doubtful; see the notes after them.", "structure": {"cell": {"a": 8, "b": 6.988, "c": 6.536}, "sites": [["Li", "4b", 0.2482, 0.1684, 0], ["Cd", "2a", 0, 0.3419, 0.5], ["Sn", "2a", 0, 0.6698, 0.9977], ["S", "2a", 0, 0.3424, 0.1089], ["S", "2a", 0, 0.6847, 0.63], ["S", "4b", 0.2408, 0.8375, 0.1257]], "relaxed_in": "r²SCAN", "starting_structure": "a measured one from the Crystallography Open Database"}, "values": {"host_band_gap_eV": 3.9, "stable_charges": null, "transition_levels": [{"charges": "+3/+2", "above_valence_band_eV": 0.6, "below_conduction_band_eV": 3.3}, {"charges": "+2/0", "above_valence_band_eV": null, "below_conduction_band_eV": null}, {"charges": "0/-1", "above_valence_band_eV": 2.14, "below_conduction_band_eV": 1.76}]}, "ground_state": {"method": "r²SCAN", "program": "our DFT code", "energy_above_hull_meV_per_atom": 0, "magnetic_order": "none"}, "notes_on_the_results": {"notes": ["Charges from +3 to −1 were calculated, in a supercell of 48 atoms whose images lie 9.6 Å apart. There, at one mean-value k-point, away from Γ, VASP relaxed 22 defect structures with PBEsol, and then, with r²SCAN, the best at each charge that the defect held. A relaxation stops, often at its first step in the second functional, once it is predicted to gain under 4 meV more in the first or 8 meV in the second, and that gain is counted. One that runs out of steps may have up to 50 meV left. The size correction (after Kumagai and Oba) uses a static permittivity of 6.5 to 8.2 by axis. Of three sites it is on the one that is lowest at a charge of −1, by 0.00 and 0.07 eV in PBEsol. Its other charges were started only there, and on another site its levels may differ.", "VASP then ran DD-RSH-CAM on five of the defect's structures and on the perfect cell, with the atoms held. Those are the states that were stable in r²SCAN or might become so, and the hybrid hasn't tested any other charge. The valence-band top is the perfect cell's highest level, moved by r²SCAN's step from its k-point to the true top, and the gap of 3.9 eV is DD-RSH-CAM's by our DFT code. These values leave out spin–orbit coupling, which narrows the ground state's gap by 0.02 eV. DD-RSH-CAM's share of exact exchange falls from 100% at short range to 22% at long range, which is the inverse of the crystal's electronic permittivity, and is half way between at 0.4 Å.", "The study in r²SCAN has these doubts. The closed shell at a charge of +1 came out unstable beside a stable open one, from whose structure it wasn't started. So a lower form or spin of it may have been missed, and its energy and levels aren't settled. The hybrid ran only on its structures, so a level beside a charge of +1 isn't settled here either.", "As the Fermi level rises through the gap, the defect's charge seems to go from +3 to +2, then 0, then −1. (+3/+2) lies 0.60 eV above the valence-band top and 3.30 eV below the conduction-band bottom. (+2/0) isn't settled, and came out 1.02 eV above the valence-band top and 2.88 eV below the conduction-band bottom. It takes more than one electron at once (negative U), and there the charge +1 lies 0.83 eV higher. (0/−1) lies 2.14 eV above the valence-band top and 1.76 eV below the conduction-band bottom.", "Counting from the valence-band top, the study from r²SCAN's energies, in HSE06's gap of 3.1 eV, has (+3/+2) at 0.17 eV; (+2/0) at 0.43 eV; (0/−1) at 1.40 eV. That puts (+3/+2) 2.90 eV, (+2/0) 2.63 eV and (0/−1) 1.66 eV below HSE06's conduction-band bottom. Not all of that study's levels are settled.", "At a charge of −1, it has 2 Li at 1.99 Å, 1 Sn at 1.99 Å and 1 Cd at 2.18 Å, where S had 1 Sn at 2.41 Å, 2 Li at 2.42 Å and 1 Cd at 2.54 Å. At a charge of 0, with one unpaired electron and 85% of the atoms' spin on one N, it has 1 Sn at 2.09 Å, 2 Li at 2.15 to 2.19 Å and 1 Cd at 2.25 Å, where S had 1 Sn at 2.41 Å, 2 Li at 2.42 Å and 1 Cd at 2.54 Å. At a charge of +2, with one unpaired electron and 90% of the atoms' spin on one N and one S, it has 1 S at 1.65 Å, 2 Li at 2.10 Å and 1 Sn at 2.18 Å, where S had 1 Sn at 2.41 Å, 2 Li at 2.42 Å and 1 Cd at 2.54 Å (of which 1 Cd is now 4.42 Å away), and lies 1.1 Å off the site, and one S atom has moved 1.5 Å towards the defect's site. At a charge of +3, it has 1 S at 1.61 Å, 2 Li at 2.05 to 2.14 Å and 1 Sn at 2.16 Å, where S had 1 Sn at 2.41 Å, 2 Li at 2.42 Å and 1 Cd at 2.54 Å (of which 1 Cd is now 4.18 Å away), and lies 0.7 Å off the site, and one S atom has moved 2.3 Å towards the defect's site, and two S have formed a bond of 2.34 Å.", "At a charge of +3, DD-RSH-CAM leaves a force of 1.2 eV/Å, net of any in the perfect cell, on an atom, so that state might gain up to some tenths of an eV by relaxing."]}, "run_times": {"this_property": ["Our DFT code, r²SCAN DFPT permittivity and Born charges with their ground state (16 atoms, 48 k-points, further k-points of its own for the field's response): 51 s on 16 vCPUs (AMD EPYC).", "Our DFT code, RPA@r²SCAN dielectric matrix at one q-point with its ground state (16 atoms, 2 k-points, 1,524 empty bands, 150 eV screening cutoff): 48 s on 16 vCPUs (Intel Xeon).", "Our DFT code, DD-RSH-CAM single point (16 atoms, 36 k-points): 97 s on 16 vCPUs (AMD EPYC).", "Our DFT code, r²SCAN single point (16 atoms, 36 k-points): 12 s on 4 vCPUs (Intel Xeon 6975P-C).", "Our DFT code, HSE06 single point (16 atoms, 36 k-points): 82 s on 16 vCPUs (AMD EPYC).", "Our DFT code, r²SCAN single point with band energies (16 atoms, 54 k-points, bands at 4 k-points): 20 s on 4 vCPUs (AMD EPYC).", "Our DFT code, r²SCAN DFPT Γ-point phonons, permittivity and Born charges with their ground state (16 atoms, 48 k-points, further k-points of its own for the field's response): 93 s on 16 vCPUs (Intel Xeon).", "pydefect, finite-size charge corrections, 27 runs: 2 to 3 s each on 4 vCPUs, summing to 62 s.", "Its runs, timed or not, include those on the perfect crystal, and the semilocal search for the defect's structures."]}}